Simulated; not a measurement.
{"series": "A free film of a compound in the phase tetragonal (P4₂/nmc) with (101) faces, 5 layers of cations thick, at its crystal's own lattice, with 2 × (H2O taken up) on each face of the cell", "what_changes": "the compound", "about": "These values are gathered from the members' own records, and the series may have further members that aren't given here. A pair of members is compared in the methods that have both. The methods disagree on it if two put it in opposite orders, each by more than any stated margin, and it's otherwise too close to tell if one is within that margin. Signs are counted likewise. A percentage is null where the mean size is within the margin. Agreement between methods doesn't show that they're right.", "quantities": [{"quantity": "the mean surface energy of its two faces, against free H2O at 0 K, in J/m²", "methods_and_checks": ["Single points, in VASP unless another code is named, on r²SCAN+rVV10 structures that the learned potential PET-MAD searched, at 0 K with static nuclei. One-shot HSE06 is HSE06's energy and levels on r²SCAN+rVV10's orbitals, without self-consistency. r²SCAN+rVV10's adsorption energies of water, with no vibrations, against 10 heats measured on oxides' powders: 39% off on average (our mark is 25%), and 10 are too large in size; the changes between them are 59% off (mark 50%), and 26 of 33 go the right way. This missed our marks. r²SCAN+rVV10's adsorption energies of water and ammonia, with no vibrations, against 6 from thermal desorption off single faces of TiO2 and MgO: 24% off on average (our mark is 25%), and 5 are too large in size; the changes between them are 40% off (mark 50%), and 6 of 6 go the right way. This met our marks. r²SCAN+rVV10's surface energies with water, against 7 measured on powders: 62% off on average (our mark is 25%), and 0 are too large in size; the changes between them are 92% off (mark 50%), and 13 of 17 go the right way. This missed our marks. A search with twice the effort, from another seed, found a lower form, by over 0.02 J/m², in 3 of 34 films with an ending or moved ions that keep their phase. The largest gain was 0.09 J/m², or 8% of their mean surface energy. The records give the forms so found, but a film with no such start may have missed as much."], "members": [{"member": "HfO2", "note": "A film that we count as having left this phase is 0.06 J/m² lower in r²SCAN+rVV10. The bare film that its change counts from is only metastable, 0.09 J/m² over one that has left the phase, in r²SCAN+rVV10.", "r²SCAN+rVV10": 0.407, "r²SCAN": 0.252, "PBEsol": 0.188, "LDA": 0.129, "one-shot HSE06": 0.231}, {"member": "ZrO2", "r²SCAN+rVV10": 0.429, "r²SCAN": 0.276, "PBEsol": 0.296, "LDA": 0.316, "one-shot HSE06": 0.299}, {"member": "Hf0.5Zr0.5O2", "note": "A film that we count as having left this phase is 0.03 J/m² lower in r²SCAN+rVV10. The bare film that its change counts from is only metastable, 0.03 J/m² over one that has left the phase, in r²SCAN+rVV10.", "r²SCAN+rVV10": 0.429, "r²SCAN": 0.264, "PBEsol": 0.277, "LDA": 0.301, "one-shot HSE06": 0.272}], "agreement": {"margin": 0.02, "all methods": {"on_each_member's_sign": {"agree": 3, "disagree": 0}, "on_each_pair's_order": {"agree": 1, "disagree": 0, "too_close_to_tell": 2}}, "r²SCAN against r²SCAN+rVV10": {"on_each_member's_sign": {"agree": 3, "disagree": 0}, "on_each_pair's_order": {"agree": 1, "disagree": 0, "too_close_to_tell": 2}, "mean_difference": -0.158, "mean_absolute_difference_as_percent_of_the_mean_size": 37.4, "mean_absolute_difference_in_changes_between_members_as_percent_of_their_mean_size": null}, "PBEsol against r²SCAN+rVV10": {"on_each_member's_sign": {"agree": 3, "disagree": 0}, "on_each_pair's_order": {"agree": 2, "disagree": 0, "too_close_to_tell": 1}, "mean_difference": -0.168, "mean_absolute_difference_as_percent_of_the_mean_size": 39.8, "mean_absolute_difference_in_changes_between_members_as_percent_of_their_mean_size": null}, "LDA against r²SCAN+rVV10": {"on_each_member's_sign": {"agree": 3, "disagree": 0}, "on_each_pair's_order": {"agree": 2, "disagree": 0, "too_close_to_tell": 1}, "mean_difference": -0.173, "mean_absolute_difference_as_percent_of_the_mean_size": 41.0, "mean_absolute_difference_in_changes_between_members_as_percent_of_their_mean_size": null}, "one-shot HSE06 against r²SCAN+rVV10": {"on_each_member's_sign": {"agree": 3, "disagree": 0}, "on_each_pair's_order": {"agree": 2, "disagree": 0, "too_close_to_tell": 1}, "mean_difference": -0.154, "mean_absolute_difference_as_percent_of_the_mean_size": 36.6, "mean_absolute_difference_in_changes_between_members_as_percent_of_their_mean_size": null}}}, {"quantity": "the film's energy over the compound's usual crystal, against free H2O at 0 K, in meV per cation", "methods_and_checks": ["Single points, in VASP unless another code is named, on r²SCAN+rVV10 structures that the learned potential PET-MAD searched, at 0 K with static nuclei. One-shot HSE06 is HSE06's energy and levels on r²SCAN+rVV10's orbitals, without self-consistency. r²SCAN+rVV10's adsorption energies of water, with no vibrations, against 10 heats measured on oxides' powders: 39% off on average (our mark is 25%), and 10 are too large in size; the changes between them are 59% off (mark 50%), and 26 of 33 go the right way. This missed our marks. r²SCAN+rVV10's adsorption energies of water and ammonia, with no vibrations, against 6 from thermal desorption off single faces of TiO2 and MgO: 24% off on average (our mark is 25%), and 5 are too large in size; the changes between them are 40% off (mark 50%), and 6 of 6 go the right way. This met our marks. r²SCAN+rVV10's surface energies with water, against 7 measured on powders: 62% off on average (our mark is 25%), and 0 are too large in size; the changes between them are 92% off (mark 50%), and 13 of 17 go the right way. This missed our marks. A search with twice the effort, from another seed, found a lower form, by over 0.02 J/m², in 3 of 34 films with an ending or moved ions that keep their phase. The largest gain was 0.09 J/m², or 8% of their mean surface energy. The records give the forms so found, but a film with no such start may have missed as much."], "members": [{"member": "HfO2", "note": "A film that we count as having left this phase is 0.06 J/m² lower in r²SCAN+rVV10. The bare film that its change counts from is only metastable, 0.09 J/m² over one that has left the phase, in r²SCAN+rVV10.", "r²SCAN+rVV10": 241.4, "r²SCAN": 217.7, "PBEsol": 187.3, "LDA": 150.6, "one-shot HSE06": 220.0}, {"member": "ZrO2", "r²SCAN+rVV10": 182.6, "r²SCAN": 158.1, "PBEsol": 162.8, "LDA": 144.4, "one-shot HSE06": 181.4}, {"member": "Hf0.5Zr0.5O2", "note": "A film that we count as having left this phase is 0.03 J/m² lower in r²SCAN+rVV10. The bare film that its change counts from is only metastable, 0.03 J/m² over one that has left the phase, in r²SCAN+rVV10.", "r²SCAN+rVV10": 215.5, "r²SCAN": 188.5, "PBEsol": 184.7, "LDA": 169.4, "one-shot HSE06": 202.5}], "agreement": {"margin": 3.0, "all methods": {"on_each_member's_sign": {"agree": 3, "disagree": 0}, "on_each_pair's_order": {"agree": 2, "disagree": 1}}, "r²SCAN against r²SCAN+rVV10": {"on_each_member's_sign": {"agree": 3, "disagree": 0}, "on_each_pair's_order": {"agree": 3, "disagree": 0}, "mean_difference": -25.1, "mean_absolute_difference_as_percent_of_the_mean_size": 11.8, "mean_absolute_difference_in_changes_between_members_as_percent_of_their_mean_size": 5.6}, "PBEsol against r²SCAN+rVV10": {"on_each_member's_sign": {"agree": 3, "disagree": 0}, "on_each_pair's_order": {"agree": 2, "disagree": 0, "too_close_to_tell": 1}, "mean_difference": -34.9, "mean_absolute_difference_as_percent_of_the_mean_size": 16.4, "mean_absolute_difference_in_changes_between_members_as_percent_of_their_mean_size": 58.3}, "LDA against r²SCAN+rVV10": {"on_each_member's_sign": {"agree": 3, "disagree": 0}, "on_each_pair's_order": {"agree": 2, "disagree": 1}, "mean_difference": -58.4, "mean_absolute_difference_as_percent_of_the_mean_size": 27.4, "mean_absolute_difference_in_changes_between_members_as_percent_of_their_mean_size": 89.5}, "one-shot HSE06 against r²SCAN+rVV10": {"on_each_member's_sign": {"agree": 3, "disagree": 0}, "on_each_pair's_order": {"agree": 3, "disagree": 0}, "mean_difference": -11.9, "mean_absolute_difference_as_percent_of_the_mean_size": 5.6, "mean_absolute_difference_in_changes_between_members_as_percent_of_their_mean_size": 34.4}}}, {"quantity": "the film's gap, in eV", "methods_and_checks": ["Single points, in VASP unless another code is named, on r²SCAN+rVV10 structures that the learned potential PET-MAD searched, at 0 K with static nuclei. One-shot HSE06 is HSE06's energy and levels on r²SCAN+rVV10's orbitals, without self-consistency. The crystals' ionisation energies in HSE06, one-shot or self-consistent, against 9 from photoemission on oxides and GaN: 7% off on average (our mark is 10%), and 3 are too large in size; the changes between them are 71% off (mark 50%), and 24 of 27 go the right way. This missed our marks. A search with twice the effort, from another seed, found a lower form, by over 0.02 J/m², in 3 of 34 films with an ending or moved ions that keep their phase. The largest gain was 0.09 J/m², or 8% of their mean surface energy. The records give the forms so found, but a film with no such start may have missed as much. With hydrogen on the faces, the levels depend on which of several nearly tied arrangements is lowest. In 33 of our first 94 watered films with several forms, those within 0.1 eV of each other differed by over 0.5 eV in the vacuum's step, and by up to 1.9 eV, or 30% of an ionisation energy. One-shot gaps are wider than self-consistent ones by 10% in TiO2, 32% in CeO2, and within 5% of them in our other compounds that had both."], "members": [{"member": "HfO2", "note": "A film that we count as having left this phase is 0.06 J/m² lower in r²SCAN+rVV10. The bare film that its change counts from is only metastable, 0.09 J/m² over one that has left the phase, in r²SCAN+rVV10.", "r²SCAN+rVV10": 4.84, "one-shot HSE06": 6.1}, {"member": "ZrO2", "r²SCAN+rVV10": 4.65, "one-shot HSE06": 5.95}, {"member": "Hf0.5Zr0.5O2", "note": "A film that we count as having left this phase is 0.03 J/m² lower in r²SCAN+rVV10. The bare film that its change counts from is only metastable, 0.03 J/m² over one that has left the phase, in r²SCAN+rVV10.", "r²SCAN+rVV10": 4.86, "one-shot HSE06": 6.19}], "agreement": {"margin": 0.05, "one-shot HSE06 against r²SCAN+rVV10": {"on_each_member's_sign": {"agree": 3, "disagree": 0}, "on_each_pair's_order": {"agree": 2, "disagree": 0, "too_close_to_tell": 1}, "mean_difference": 1.3, "mean_absolute_difference_as_percent_of_the_mean_size": 27.1, "mean_absolute_difference_in_changes_between_members_as_percent_of_their_mean_size": 33.3}}}, {"quantity": "the crystal's ionisation energy through the film's faces, as their mean, in eV", "methods_and_checks": ["Single points, in VASP unless another code is named, on r²SCAN+rVV10 structures that the learned potential PET-MAD searched, at 0 K with static nuclei. One-shot HSE06 is HSE06's energy and levels on r²SCAN+rVV10's orbitals, without self-consistency. The crystals' ionisation energies in HSE06, one-shot or self-consistent, against 9 from photoemission on oxides and GaN: 7% off on average (our mark is 10%), and 3 are too large in size; the changes between them are 71% off (mark 50%), and 24 of 27 go the right way. This missed our marks. A search with twice the effort, from another seed, found a lower form, by over 0.02 J/m², in 3 of 34 films with an ending or moved ions that keep their phase. The largest gain was 0.09 J/m², or 8% of their mean surface energy. The records give the forms so found, but a film with no such start may have missed as much. With hydrogen on the faces, the levels depend on which of several nearly tied arrangements is lowest. In 33 of our first 94 watered films with several forms, those within 0.1 eV of each other differed by over 0.5 eV in the vacuum's step, and by up to 1.9 eV, or 30% of an ionisation energy. One-shot gaps are wider than self-consistent ones by 10% in TiO2, 32% in CeO2, and within 5% of them in our other compounds that had both."], "members": [{"member": "HfO2", "note": "A film that we count as having left this phase is 0.06 J/m² lower in r²SCAN+rVV10. The bare film that its change counts from is only metastable, 0.09 J/m² over one that has left the phase, in r²SCAN+rVV10.", "r²SCAN+rVV10": 7.38, "one-shot HSE06": 8.08}, {"member": "ZrO2", "r²SCAN+rVV10": 6.97, "one-shot HSE06": 7.69}, {"member": "Hf0.5Zr0.5O2", "note": "A film that we count as having left this phase is 0.03 J/m² lower in r²SCAN+rVV10. The bare film that its change counts from is only metastable, 0.03 J/m² over one that has left the phase, in r²SCAN+rVV10.", "r²SCAN+rVV10": 7.08, "one-shot HSE06": 7.78}], "agreement": {"margin": 0.05, "one-shot HSE06 against r²SCAN+rVV10": {"on_each_member's_sign": {"agree": 3, "disagree": 0}, "on_each_pair's_order": {"agree": 3, "disagree": 0}, "mean_difference": 0.707, "mean_absolute_difference_as_percent_of_the_mean_size": 9.9, "mean_absolute_difference_in_changes_between_members_as_percent_of_their_mean_size": 4.9}}}, {"quantity": "the energy of the change from the bare film, against free H2O at 0 K, in eV for each (H2O taken up)", "methods_and_checks": ["Single points, in VASP unless another code is named, on r²SCAN+rVV10 structures that the learned potential PET-MAD searched, at 0 K with static nuclei. One-shot HSE06 is HSE06's energy and levels on r²SCAN+rVV10's orbitals, without self-consistency. r²SCAN+rVV10's adsorption energies of water, with no vibrations, against 10 heats measured on oxides' powders: 39% off on average (our mark is 25%), and 10 are too large in size; the changes between them are 59% off (mark 50%), and 26 of 33 go the right way. This missed our marks. r²SCAN+rVV10's adsorption energies of water and ammonia, with no vibrations, against 6 from thermal desorption off single faces of TiO2 and MgO: 24% off on average (our mark is 25%), and 5 are too large in size; the changes between them are 40% off (mark 50%), and 6 of 6 go the right way. This met our marks. r²SCAN+rVV10's surface energies with water, against 7 measured on powders: 62% off on average (our mark is 25%), and 0 are too large in size; the changes between them are 92% off (mark 50%), and 13 of 17 go the right way. This missed our marks. A search with twice the effort, from another seed, found a lower form, by over 0.02 J/m², in 3 of 34 films with an ending or moved ions that keep their phase. The largest gain was 0.09 J/m², or 8% of their mean surface energy. The records give the forms so found, but a film with no such start may have missed as much."], "members": [{"member": "HfO2", "note": "A film that we count as having left this phase is 0.06 J/m² lower in r²SCAN+rVV10. The bare film that its change counts from is only metastable, 0.09 J/m² over one that has left the phase, in r²SCAN+rVV10.", "r²SCAN+rVV10": -1.604, "r²SCAN": -1.484, "PBEsol": -1.47, "LDA": -1.881, "one-shot HSE06": -1.355}, {"member": "ZrO2", "r²SCAN+rVV10": -1.465, "r²SCAN": -1.366, "PBEsol": -1.27, "LDA": -1.554, "one-shot HSE06": -1.222}, {"member": "Hf0.5Zr0.5O2", "note": "A film that we count as having left this phase is 0.03 J/m² lower in r²SCAN+rVV10. The bare film that its change counts from is only metastable, 0.03 J/m² over one that has left the phase, in r²SCAN+rVV10.", "r²SCAN+rVV10": -1.518, "r²SCAN": -1.423, "PBEsol": -1.322, "LDA": -1.608, "one-shot HSE06": -1.277}], "agreement": {"margin": 0.03, "all methods": {"on_each_member's_sign": {"agree": 3, "disagree": 0}, "on_each_pair's_order": {"agree": 3, "disagree": 0}}, "r²SCAN against r²SCAN+rVV10": {"on_each_member's_sign": {"agree": 3, "disagree": 0}, "on_each_pair's_order": {"agree": 3, "disagree": 0}, "mean_difference": 0.105, "mean_absolute_difference_as_percent_of_the_mean_size": 6.8, "mean_absolute_difference_in_changes_between_members_as_percent_of_their_mean_size": 18.0}, "PBEsol against r²SCAN+rVV10": {"on_each_member's_sign": {"agree": 3, "disagree": 0}, "on_each_pair's_order": {"agree": 3, "disagree": 0}, "mean_difference": 0.175, "mean_absolute_difference_as_percent_of_the_mean_size": 11.4, "mean_absolute_difference_in_changes_between_members_as_percent_of_their_mean_size": 44.6}, "LDA against r²SCAN+rVV10": {"on_each_member's_sign": {"agree": 3, "disagree": 0}, "on_each_pair's_order": {"agree": 3, "disagree": 0}, "mean_difference": -0.152, "mean_absolute_difference_as_percent_of_the_mean_size": 9.9, "mean_absolute_difference_in_changes_between_members_as_percent_of_their_mean_size": 135.3}, "one-shot HSE06 against r²SCAN+rVV10": {"on_each_member's_sign": {"agree": 3, "disagree": 0}, "on_each_pair's_order": {"agree": 3, "disagree": 0}, "mean_difference": 0.244, "mean_absolute_difference_as_percent_of_the_mean_size": 16.0, "mean_absolute_difference_in_changes_between_members_as_percent_of_their_mean_size": 5.8}}}, {"quantity": "the mean surface stress, in N/m", "methods_and_checks": ["Single points, in VASP unless another code is named, on r²SCAN+rVV10 structures that the learned potential PET-MAD searched, at 0 K with static nuclei. One-shot HSE06 is HSE06's energy and levels on r²SCAN+rVV10's orbitals, without self-consistency. It hasn't been checked against measurements. A search with twice the effort, from another seed, found a lower form, by over 0.02 J/m², in 3 of 34 films with an ending or moved ions that keep their phase. The largest gain was 0.09 J/m², or 8% of their mean surface energy. The records give the forms so found, but a film with no such start may have missed as much."], "members": [{"member": "HfO2", "note": "A film that we count as having left this phase is 0.06 J/m² lower in r²SCAN+rVV10. The bare film that its change counts from is only metastable, 0.09 J/m² over one that has left the phase, in r²SCAN+rVV10.", "r²SCAN+rVV10": -0.57}, {"member": "ZrO2", "r²SCAN+rVV10": 3.12}, {"member": "Hf0.5Zr0.5O2", "note": "A film that we count as having left this phase is 0.03 J/m² lower in r²SCAN+rVV10. The bare film that its change counts from is only metastable, 0.03 J/m² over one that has left the phase, in r²SCAN+rVV10.", "r²SCAN+rVV10": 3.19}]}]}